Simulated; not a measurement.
{"material": "amorphous B₅₃Si₄₁P₆ oxide", "nominal_atomic_percent": {"B": 19.17, "O": 63.83, "P": 2.17, "Si": 14.83}, "how_its_cells_were_made": "The learned potential PET-MAD-S 1.6 cooled 6 melts of about 100 atoms (starting temperature 4200 to 4500 K) at 110 to 120 K/ps, with its pressure corrected to DFT's, to 45% of their starting temperature, and then to 300 K in a few ps. VASP, in r²SCAN+rVV10 without spin, then relaxed each glass's atoms and volume at 0 K. Springs kept the hot anions from pairing. So fast a quench leaves more disorder than a real glass has, and the composition may really crystallise or unmix.", "cell": "Number 3 of 6. One cell's values scatter about the glass's.", "atoms_in_the_cell": {"B": 20, "O": 65, "P": 2, "Si": 15}, "structure": {"method": "A learned potential's quench, last relaxed in r²SCAN+rVV10 by our DFT code.", "cubic_cell_side_angstrom": 11.368, "positions_angstrom": {"B": [[3.59, 10.95, 1.8], [1.58, 3.54, 0.42], [0.52, 1.97, 10.32], [7.78, 4.92, 5.33], [5.73, 3.52, 1.38], [4.12, 7.11, 11.1], [4.58, 9.52, 3.49], [3.72, 4.79, 0.58], [3.99, 4.85, 8.17], [0.62, 8.73, 8.28], [8.09, 6.6, 3.36], [1.71, 9.64, 1.13], [4.87, 1.57, 2.31], [11.05, 6.55, 8.45], [8.55, 9.89, 6.13], [0.94, 5.71, 3.63], [9.83, 4.96, 6.8], [6.6, 8.54, 2.81], [1.26, 7.43, 2.05], [10.43, 6.77, 2.61]], "O": [[11.28, 7.41, 1.75], [9.32, 10.79, 1.13], [2.08, 8.41, 1.58], [9.71, 0.76, 4.66], [8.81, 4.39, 10.78], [3.11, 5.84, 8.4], [9.09, 6.95, 2.48], [5.26, 8.78, 2.57], [4.4, 2.84, 5.78], [4.94, 9.44, 4.81], [1.01, 2.32, 5.42], [2.39, 4.64, 0.32], [1.63, 2.54, 10.85], [3.0, 0.62, 5.55], [7.12, 11.09, 9.31], [7.46, 9.57, 2.51], [1.8, 6.49, 2.9], [5.12, 8.03, 10.96], [7.64, 8.98, 0.05], [8.24, 5.58, 4.23], [0.39, 10.09, 8.39], [4.46, 0.58, 1.47], [10.96, 6.0, 3.62], [5.61, 0.55, 5.29], [9.53, 2.71, 1.28], [6.21, 2.85, 7.67], [6.6, 4.22, 5.3], [7.49, 10.07, 5.28], [1.88, 8.23, 8.35], [0.58, 11.03, 5.27], [10.71, 2.65, 10.29], [0.68, 6.17, 9.32], [6.38, 4.33, 9.81], [4.08, 3.73, 8.97], [4.4, 3.72, 1.08], [2.74, 10.91, 9.13], [0.52, 0.68, 9.81], [6.75, 4.36, 1.04], [8.4, 9.77, 7.46], [7.31, 6.52, 10.86], [8.5, 4.94, 6.49], [0.4, 9.99, 0.94], [4.83, 5.01, 7.1], [10.92, 7.89, 8.13], [6.94, 7.34, 3.34], [10.71, 10.16, 3.33], [11.32, 1.0, 2.03], [3.62, 10.39, 3.07], [8.24, 1.81, 10.48], [2.66, 10.59, 0.9], [1.35, 4.66, 4.38], [5.97, 2.34, 2.02], [6.81, 8.43, 9.04], [10.69, 3.14, 3.61], [10.73, 4.24, 6.08], [4.41, 5.95, 0.4], [5.79, 10.09, 7.25], [2.88, 7.3, 10.55], [4.15, 1.78, 3.45], [5.68, 1.79, 10.1], [10.2, 5.65, 7.91], [6.89, 0.05, 0.51], [9.84, 9.77, 5.61], [1.24, 0.87, 7.52], [0.71, 3.48, 1.47]], "P": [[10.48, 10.89, 4.71], [1.38, 11.27, 8.76]], "Si": [[5.57, 3.72, 6.44], [10.76, 10.86, 1.83], [5.59, 3.1, 9.16], [10.89, 2.57, 2.13], [9.31, 2.87, 11.05], [1.46, 0.88, 5.92], [6.96, 0.83, 10.46], [2.16, 6.85, 9.19], [7.3, 4.93, 10.98], [4.29, 1.44, 5.01], [0.21, 3.59, 4.88], [5.93, 10.38, 5.67], [7.82, 10.2, 1.07], [6.7, 7.97, 10.58], [7.0, 9.85, 8.3]]}}, "density": {"method": "The volume that VASP's r²SCAN+rVV10 gave after the learned potential's quench.", "known_error": "It was 4% from the measured density (root mean square) in 45 oxide glasses and dense films.", "g_per_cm3": 1.97}, "thermal_conductivity": {"method": "Calculated by the harmonic theory of Allen and Feldman, in r²SCAN+rVV10 without spin, by our plane-wave PAW DFT code. That relaxed the cell's atoms again at its volume, to 0.003 eV/Å, and found its force constants by perturbation theory, at 500 eV and Γ. They were interpolated to 4×4×4 wavevectors, with the long-ranged forces of the Born charges. A mode's diffusivity sums its couplings to the others by the heat flux, and we gave that sum's delta function a Gaussian's standard deviation of 1.8 meV, which is four spacings of the lower half of the modes. The modes have Bose–Einstein statistics, and the structure is frozen at every temperature. Anharmonicity, the long free paths of sound waves, any electrons' heat and a film's interfaces are left out.", "known_error": "It usually reads low, and it failed its check on films. For about 55 bulk oxide glasses at room temperature, it gave a median 0.8 of the measured value, and 0.65 to 1.1 for eight in ten. About a quarter of those were measured as diffusivities, which we multiplied by our own heat capacities. For 19 oxide and nitride films the median was 0.8 too, but that range was 0.5 to 1.6, and it predicted the changes between one laboratory's films no better than assuming none. In–Zn and In–Ga–Zn oxides read 0.45 to 0.75, and no oxide of Hf or Zr could be checked. Other temperatures are nearly unchecked, and the cold values can be much lower still, as Si₃N₄'s was at 100 K.", "cautions": ["Some of these results are doubtful; see the notes after them."], "at_300_k_w_per_m_k": 0.673, "along_x_y_and_z_at_300_k_w_per_m_k": [0.656, 0.783, 0.579], "by_temperature_w_per_m_k": {"100 K": 0.345, "150 K": 0.459, "200 K": 0.547, "250 K": 0.616, "300 K": 0.673, "400 K": 0.759, "500 K": 0.82, "600 K": 0.863}, "notes_on_the_results": {"cautions": ["In this cell, some interpolated modes away from Γ are imaginary, and are left out."]}}, "dielectric_response": {"method": "Perturbation theory in r²SCAN+rVV10 by our DFT code, on a shifted 2×2×2 mesh, with the ions' part from the harmonic modes at Γ. One soft mode can dominate that part in a cell.", "known_error": "These weren't themselves checked against measurements. In 356 oxide cells both constants were a median 2% above those of a method in VASP, whose static constant erred by about 25% against measured oxides. That one was 1.6 to 1.8 times too high for five of nine films with much La or Zr, and only 0.4 to 0.6 of the four highest measured constants, those of Nb₂O₅, SrTa₂O₆, LaLuO₃ and a bismuth borate.", "electronic_dielectric_constant": 2.08, "static_dielectric_constant": 3.49, "mean_born_charges_e": {"B": 2.2, "O": -1.53, "P": 3.32, "Si": 3.24}}, "run_times": ["r²SCAN+rVV10 relaxation, perturbation theory with a field and Allen–Feldman sums in our DFT code (102 atoms): 437 s on 16 vCPUs (AMD EPYC)."]}